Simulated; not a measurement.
{"formula": "MnI2", "space_group": "P-3m1", "property": "magnetic ground state among collinear orders", "method": {"name": "r²SCAN+U+rVV10 (U = 1.7 eV on Mn)", "program": "dft", "known_error": "On oxides and halides with a U in our tests, it told rightly whether a magnet has a net moment or is an antiferromagnet in 158 of 184, missed measured ordered moments by 0.3 μB on average, and gave an order to 10 of 11 that really have none. Its competing phases and elements may have used one too. Put on one zero, their energies agreed within 0.13 meV per atom in nine of ten, but about one magnetic run in fifty ended in another state."}, "notes": ["The moments are spins alone, and a site's is that within a sphere whose radius is about 0.4 of its atom's shortest bond.", "The values with spin–orbit coupling rest on a further run, with no atom moved and the spins started along c. All the others leave it out.", "In our tests on five chlorides and bromides, the gap in r²SCAN with a U was up to 1.5 eV too narrow.", "With spin–orbit coupling a gap in r²SCAN+U+rVV10 is usually too narrow, so it needn't be nearer the real one than the gap without."], "caution": "Some of these results are doubtful; see the notes after them.", "structure": {"cell": {"a": 4.144, "c": 6.843}, "sites": [["Mn", "1a", 0, 0, 0], ["I", "2d", "1/3", "2/3", 0.2438]], "relaxed_in": "r²SCAN+U+rVV10 (U = 1.7 eV on Mn)", "starting_structure": "a calculated one from the Materials Project"}, "values": {"magnetic_order": "antiferromagnetic", "kind_of_order_is_decided_in_this_method": true, "net_moment_μB_per_formula_unit": 0.0, "site_moments_μB": {"Mn": [4.63, -4.63], "I": [0.06, -0.06]}, "with_spin_orbit": {"sizes_of_spin_moments_μB": {"Mn": 4.63}}, "without_it_on_the_same_k_points": {"sizes_of_spin_moments_μB": {"Mn": 4.63}}, "list_of_orders": [{"order": "the ground state's order (spins opposed in none of the Mn–Mn pairs at 4.15 Å, all at 6.85 Å and none at 7.18 Å)", "energy_meV_per_magnetic_atom": -1.3}, {"order": "parallel spins", "energy_meV_per_magnetic_atom": 0}, {"order": "spins opposed in 2/3 of the Mn–Mn pairs at 4.15 Å, all at 6.85 Å and 1/3 at 7.18 Å", "energy_meV_per_magnetic_atom": 1.8}, {"order": "spins opposed in 2/3 of the Mn–Mn pairs at 4.15 Å, none at 6.85 Å and 1/3 at 7.18 Å", "energy_meV_per_magnetic_atom": 1.8}]}, "measured": ["The measured magnetic order is antiferromagnetic, in a proper screw with k = (0.181, 0, 0.439), at low temperature (quoted by Wu et al., arXiv:1202.1884, 2012).", "A real order can be non-collinear, or repeat over a longer distance than any of the few arrangements that are calculated."], "ground_state": {"method": "r²SCAN+U+rVV10", "program": "dft", "energy_above_hull_meV_per_atom": 0}, "notes_on_the_results": {"notes": ["By their coarse meshes of k-points, the list's energies can be several meV off.", "Spins are parallel out to 4.14 Å, and opposed in all of the Mn–Mn pairs at 6.84 Å and in none at 7.18 Å. The spins form alternating (001) layers, 6.8 Å apart.", "This is the lowest state found from six collinear starts. The list's distances and energies, per Mn, are from rougher runs with fewer k-points, on the structure relaxed from parallel spins. With the two compared states relaxed and with the full k-points, this state lies 1.3 meV per Mn below parallel spins. The list leaves out further states, from +2.3 up."]}}